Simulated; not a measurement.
{"formula": "NaMnP", "space_group": "P4/nmm", "property": "lattice thermal conductivity", "of": {"temperature_K": 300}, "method": {"name": "the phonons' Boltzmann equation with three-phonon, four-phonon and isotope scattering but none by spins, and wave-like tunnelling between branches, on forces from r²SCAN", "program": "The DFT code, phono3py 4.13 and FourPhonon 1.3, with our own scripts for the force constants", "known_error": "In our test of r²SCAN near 300 K on 44 crystals that are bonded in three dimensions, it lay typically 13% above single crystals' measured values and 50% above polycrystals', and one in ten was off by a factor of 2. None of those was a metal or a magnet, or held hydrogen."}, "notes": ["The crystal is taken as perfectly ordered, and any mixing of its elements on one kind of site, as in a solid solution, would usually lower the conductivity, and greatly if their masses differ widely.", "The conductivity is a mean over directions, for the perfect lattice as it is at 0 K, whether or not that survives to this temperature.", "The force constants were fitted to the forces in 108 randomly displaced supercells, with Born charges found by perturbation theory with PBEsol+U, on the crystal as relaxed in that, with a U of 3.9 eV on Mn.", "The forces are those of the antiferromagnetic state that was calculated, at 0 K. Heat that the spins carry is left out, and so is their scattering of phonons. That scattering would lower the lattice's part, above all where the spins are disordered. In our test at 300 K, MnF₂, MnO and MnTe, and NiO and Fe₂O₃ with a U, came out at 0.7 to 1.4 times their measured conductivities, but Cr₂O₃ at 3.4 times.", "The strongest bonds set the cubic forces' share, which says little of a loosely held atom.", "The carriers' medians are weighted by the heat that each mode carries, and that of the free path needn't be the product of the other two. These medians follow whichever modes still carry the heat, so more scattering can raise them.", "The carriers' speed along a direction is only its part that way, and the figures that name no direction are of the mean.", "Branches are counted from the lowest at each wavevector.", "The phonons' mesh has 2,025 wavevectors, and a listed mode's share of the heat is that of all its equivalent wavevectors together. The modes nearest Γ also stand for the longer waves that the mesh misses, so their shares, and those of the lowest frequencies, depend on the mesh.", "Tunnelling between branches is in the conductivity, and is left out of the shares of the heat and of the medians.", "The grains' walls are taken to scatter every phonon. The values by axis within one grain include tunnelling.", "The heat capacity and the diffusivity too are the vibrations' alone.", "Wavevectors q are in the reciprocal axes of the conventional cell.", "The remaining notes are on the crystal's structure and ground state.", "r²SCAN can choose the wrong magnetic order, or give one to a crystal that really has none."], "caution": "The crystal's structure or ground state is in some doubt; see the notes after the results.", "structure": {"origin_choice": 2, "cell": {"a": 4.056, "c": 6.827}, "sites": [["Na", "2c", 0.25, 0.25, 0.3593], ["Mn", "2a", 0.75, 0.25, 0], ["P", "2c", 0.25, 0.25, 0.7962]], "relaxed_in": "r²SCAN", "starting_structure": "a calculated one from the Materials Project"}, "values": {"conductivity_W_per_m_K": 6.0, "conductivity_by_axis_W_per_m_K": {"a": 7.5, "b": 7.5, "c": 3.0}, "isotopically_pure_conductivity_W_per_m_K": 6.0, "conductivity_in_100_nm_grains_W_per_m_K": 4.2, "conductivity_by_axis_within_one_100_nm_grain_W_per_m_K": {"a": 5.3, "b": 5.3, "c": 1.9}, "frequency_below_which_heat_is_carried_in_100_nm_grains_cm-1": {"50%": 86, "90%": 169}, "percent_of_heat_by_the_lowest_three_branches_in_100_nm_grains": 81, "lattice_thermal_diffusivity_mm2_per_s": 2.9, "isochoric_heat_capacity_MJ_per_m3_K": 2.04, "heat_carriers": {"median_free_path_nm": 28, "median_speed_km_per_s": 2.9, "median_lifetime_ps": 9.0, "percent_of_heat_capacity_that_carries_half_the_heat": 1.6}, "heat_carriers_along_the_best_direction": {"median_speed_km_per_s": 2.4, "median_lifetime_ps": 8.6, "percent_of_heat_capacity_that_carries_half_the_heat": 1.1}, "heat_carriers_along_the_worst_direction": {"median_speed_km_per_s": 1.9, "median_lifetime_ps": 12, "percent_of_heat_capacity_that_carries_half_the_heat": 0.4}, "frequency_below_which_heat_is_carried_cm-1": {"50%": 71, "90%": 155}, "percent_of_heat_by_frequency_cm-1": {"0 to 20": 5, "20 to 40": 20, "40 to 60": 14, "60 to 80": 18, "80 to 100": 17, "100 to 120": 11, "120 to 140": 3, "140 to 160": 3, "160 to 180": 3, "180 to 200": 3, "over 200": 2}, "percent_of_heat_by_branch": {"1": 25, "2": 32, "3": 30, "4": 1, "5": 2, "6": 1, "7 to 18": 10}, "modes_that_carry_the_most_heat": [{"branch": 3, "at": "q = (1/15, 0, 0)", "equivalent_wavevectors": 4, "frequency_cm-1": 31, "speed_km_per_s": 5.7, "lifetime_ps": 61, "percent_of_heat": 4.5}, {"branch": 3, "at": "q = (1/15, 0, 1/9)", "equivalent_wavevectors": 8, "frequency_cm-1": 39, "speed_km_per_s": 5.1, "lifetime_ps": 23, "percent_of_heat": 2.3}, {"branch": 2, "at": "q = (1/15, 0, 1/9)", "equivalent_wavevectors": 8, "frequency_cm-1": 25, "speed_km_per_s": 3.1, "lifetime_ps": 57, "percent_of_heat": 2.2}, {"branch": 1, "at": "q = (1/15, 0, 0)", "equivalent_wavevectors": 4, "frequency_cm-1": 16, "speed_km_per_s": 3.0, "lifetime_ps": 89, "percent_of_heat": 1.8}, {"branch": 3, "at": "q = (2/15, 1/15, 1/9)", "equivalent_wavevectors": 16, "frequency_cm-1": 70, "speed_km_per_s": 4.9, "lifetime_ps": 12, "percent_of_heat": 1.8}, {"branch": 2, "at": "q = (1/15, 1/15, 0)", "equivalent_wavevectors": 4, "frequency_cm-1": 30, "speed_km_per_s": 3.8, "lifetime_ps": 62, "percent_of_heat": 1.7}, {"branch": 2, "at": "q = (1/15, 1/15, 1/9)", "equivalent_wavevectors": 8, "frequency_cm-1": 34, "speed_km_per_s": 3.6, "lifetime_ps": 36, "percent_of_heat": 1.6}, {"branch": 3, "at": "q = (2/15, 0, 1/9)", "equivalent_wavevectors": 8, "frequency_cm-1": 66, "speed_km_per_s": 5.1, "lifetime_ps": 17, "percent_of_heat": 1.3}], "heat_capacity_weighted_anharmonic_linewidth_percent_of_frequency": 1.8, "cubic_forces_at_classical_thermal_displacements_percent_of_harmonic": 19, "four_phonon_percent_of_heat_carrying_phonons_scattering": 8, "tunnelling_percent_of_conductivity": 2}, "ground_state": {"method": "r²SCAN", "program": "dft", "energy_above_hull_meV_per_atom": 0, "magnetic_order": "antiferromagnetic"}, "notes_on_the_results": {"notes": ["The conductivity would be 10% higher without four-phonon scattering, and 1% lower in the relaxation-time approximation.", "Our own correction for the longest sound waves, which phono3py's mesh samples poorly, gives 9% of the conductivity.", "By the fitted force constants, the lowest optical mode at Γ is 133 cm⁻¹, moving the atoms mostly perpendicular to c, with 78% of its kinetic energy on Na and 18% on Mn; and the lowest mode of the waves that double the cell, at Z, is 49 cm⁻¹, moving the atoms mostly perpendicular to c, with 61% of its kinetic energy on Mn and 31% on P. A mode can be low because its atoms are heavy, so these shares needn't show which atom is held most loosely.", "A separate calculation of its harmonic spectrum, by frozen waves, found no imaginary mode at its own wavevectors.", "The remaining notes are on the crystal's structure and ground state.", "Without a U, the gap in r²SCAN of a compound with moments on an open d shell can be several times too narrow."]}, "run_times": {"this_property": ["Drawing of randomly displaced supercells: 1 s on 4 vCPUs (AMD EPYC).", "r²SCAN single point, 84 runs (spin-polarised): from 11 s (18 atoms, 12 k-points) to 32 s (30 atoms, 2×2×2 k-mesh) on 4 vCPUs, summing to 29 min.", "r²SCAN single point, 28 runs (spin-polarised): from 8 s (24 atoms, 16 k-points) to 26 s (30 atoms, 3×3×3 k-mesh) on 16 vCPUs (AMD EPYC), summing to 5.8 min.", "PBEsol+U single point, 2 runs (6 atoms, spin-polarised): 4 s (96 k-points) and 12 s (384 k-points) on 4 vCPUs (AMD EPYC).", "PBEsol+U relaxation (6 atoms, 96 k-points, spin-polarised, 6 steps): 12 s on 4 vCPUs (AMD EPYC).", "PBEsol+U single point with band energies, 4 runs (6 atoms, 384 k-points, spin-polarised): from 9 s (bands at 4 k-points) to 17 s (bands at 63 k-points) on 4 vCPUs (AMD EPYC), summing to 46 s.", "PBEsol+U DFPT permittivity and Born charges with their ground state (6 atoms, 192 k-points, 1,152-point k-mesh for the density and further k-points of its own for the field's response, spin-polarised): 45 s on 16 vCPUs (AMD EPYC).", "phono3py and FourPhonon, phonon Boltzmann transport with three-phonon scattering and randomly sampled four-phonon processes, after a fit of force constants to given forces (6 atoms, 2,025 three-phonon q-points): 3.6 min on 16 vCPUs (AMD EPYC).", "Together these used 4.7 vCPU-hours."]}}